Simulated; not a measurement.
{"formula": "RbMgPuTe3", "space_group": "P2_1/m", "property": "orbital make-up of the electronic states", "method": {"name": "r²SCAN+rVV10, with Löwdin's projections of the states", "program": "our DFT code", "known_error": "In our tests on 61 crystals, our DFT code and VASP agreed within 0.05 eV on a centre and 1 point on a share nine times in ten, but another choice of orbitals often changes a share by 10 to 60% of itself, and typically moves a centre by 0.1 eV, or by 0.3 for an early metal's d and 0.7 for a metal's p."}, "notes": ["Our DFT code projects the states on free atoms' orbitals, made orthogonal by Löwdin's method, and our own script averages over energy, so counts and shares are approximate.", "A shell's centre is the mean energy of the middle 80% of its filled states, over all its element's atoms, and its marks are the means around their 10% and 90% points. Its count includes its share of the bonds, so a formally empty shell has one too.", "Energies are from the valence-band top, and states are counted down to −12 eV, or −17 for Rb 4p, Pu 6d, Te 5s and Te 5p. A shell may have gaps between its marks, so its centre is a mean and needn't be a level. Weight in a distant band can pull a mark far out, and the centre too.", "In reality the 5f states of Pu are much changed by spin–orbit coupling and by correlation, which are left out, so their figures are only a rough guide.", "The shares of the highest filled and the lowest empty state are means over any states that are degenerate with them. Those within 0.3 eV can differ, since a flatter band nearby can outweigh that state.", "The rest of the states lies in shells that aren't named, such as most elements' outer s, or in no orbital, as between the atoms. Most metals' empty p shells aren't projected on, so their neighbours' counts and shares take in part of that weight.", "The d shell of Pu is wide enough to take in part of the neighbours' states, so its weight in the filled states can be too high.", "These states are calculated without spin–orbit coupling, which would split Rb 4p and Te 5p, and could mix or swap the make-up of the band edges.", "The remaining notes are on the crystal's structure and ground state.", "A partly filled 5f shell has several states in r²SCAN, and a calculation can end in one that is up to 0.1 eV per atom above the lowest, with another gap and another ranking of the magnetic orders.", "The ground state's band edges weren't searched for again with spin–orbit coupling, so its gap with that may be too wide. The ground state's two gaps alone don't show whether spin–orbit coupling has inverted the bands.", "r²SCAN+rVV10 can choose the wrong magnetic order, or give one to a crystal that really has none."], "caution": "The crystal's structure or ground state is in some doubt; see the notes after the results.", "values": {"filled_shells": {"Rb 4p": {"electrons_per_atom": 6.0, "centre_eV": -11.56, "lower_mark_eV": -11.7, "upper_mark_eV": -11.2}, "Pu 6d": {"electrons_per_atom": 2.1, "centre_eV": null, "lower_mark_eV": null, "upper_mark_eV": -1.5}, "Pu 5f": {"electrons_per_atom": 5.3, "centre_eV": -0.94, "lower_mark_eV": -1.9, "upper_mark_eV": -0.4}, "Te 5s": {"electrons_per_atom": 1.7, "centre_eV": -10.64, "lower_mark_eV": -11.4, "upper_mark_eV": -9.4}, "Te 5p": {"electrons_per_atom": 4.8, "centre_eV": -2.19, "lower_mark_eV": -3.6, "upper_mark_eV": -1.2}}, "shares_within_0.3_eV_of_the_valence_band_top_percent": {"Te 5p": 50, "Pu 5f": 41, "Pu 6d": 6, "the rest": 2}, "shares_within_0.3_eV_of_the_conduction_band_bottom_percent": {"Pu 5f": 91, "Te 5p": 6, "Pu 6d": 2, "the rest": 1}, "shares_of_the_highest_filled_state_percent": {"Te 5p": 61, "Pu 5f": 32, "Pu 6d": 5, "the rest": 2}, "shares_of_the_lowest_empty_state_percent": {"Pu 5f": 98, "Te 5p": 1, "the rest": 1}}, "structure": {"cell": {"a": 9.673, "b": 4.632, "c": 10.606, "beta": 106.94}, "sites": [["Rb", "2e", 0.2114, 0.25, 0.2415], ["Mg", "2e", 0.0871, 0.25, 0.6088], ["Pu", "2e", 0.6737, 0.25, 0.1371], ["Te", "2e", 0.1063, 0.25, 0.871], ["Te", "2e", 0.5329, 0.25, 0.834], ["Te", "2e", 0.7884, 0.25, 0.4632]], "relaxed_in": "r²SCAN+rVV10", "starting_structure": "a calculated one from the Alexandria database"}, "ground_state": {"method": "r²SCAN+rVV10", "program": "our DFT code", "energy_above_hull_meV_per_atom": 24, "magnetic_order": "antiferromagnetic", "kind_of_order_is_decided_in_this_method": false}, "notes_on_the_results": {"notes": ["Part of Pu 6d lies far down, among the s bands, which pull its lower mark down to −10.5 eV, and can pull its centre too, which comes out at −3.57 eV, so neither is given as a value.", "The highest energy at which Rb 4p holds most of the states is −11.40 eV, with no empty range between that and the next filled states.", "The remaining notes are on the crystal's structure and ground state.", "The ground state's moments on plutonium are the spins alone, without the orbital moments that spin–orbit coupling brings. The real moments on plutonium, and their order, may be quite different, or they may vanish.", "The magnetic order is undecided, since the lowest states are too close to rank with confidence.", "The gap depends on the order: in r²SCAN+rVV10 and on the same k-points, another state, with a net moment of 5.0 μB per formula unit, has a gap that is 0.06 eV narrower.", "In r²SCAN+rVV10, a gap as narrow as this crystal's is often half the real one, or less."]}, "run_times": {"this_property": ["Our DFT code, r²SCAN+rVV10 single point with density of states (24 atoms, 63 k-points, 216-point k-mesh for the density of states, spin-polarised): 2.4 min on 16 vCPUs (AMD EPYC)."]}}